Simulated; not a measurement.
{"material": "amorphous Hf₆₇Si₂₀Zr₁₃ oxynitride with 27% N", "family": "amorphous high-κ oxides", "design": {"base": "Hf", "second": "Zr", "second_percent": 13, "third": "Si", "third_percent": 20, "fourth": null, "fourth_percent": 0, "nitrogen": 27}, "nominal_atomic_percent": {"Hf": 24.26, "N": 17.22, "O": 46.57, "Si": 7.24, "Zr": 4.71}, "method": "The learned potential PET-MAD-S 1.6 cooled 6 melts of about 102 atoms (starting temperature 4100 to 4500 K) at 90 to 99 K/ps, with its pressure corrected to DFT's, to 45% of their starting temperature, and then to 300 K in a few ps. r²SCAN+rVV10 then relaxed each glass's atoms and volume at 0 K. Springs kept the hot anions from pairing. So fast a quench leaves more disorder than a real glass has, and the composition may really crystallise or unmix. VASP then calculated the cells in r²SCAN+rVV10 at one k-point, without spin. A cell counts as relaxed if no force is over 0.15 eV/Å. A learned potential proposes how the ions follow a strain or a field, and directions in which it slides are pinned. That can leave one cell's modulus a fifth too high. The moduli are Voigt's averages, an upper bound. Neighbours are counted within 1.32 times the cation's usual distance to its three nearest anions, and their means are over the cations. The mean bond length averages each kind of bond's median. The formation energy is from the elements' crystals and molecules, whose runs had their own cutoff and k-meshes, with no correction. The electrons' responses are plain r²SCAN's. The spectrum is of independent electrons on a finer mesh, with the empty bands raised by HSE06's shift. Tauc's line is fitted where α is 30,000 to 200,000 per cm, and no gap is given where it ends well below the cells' lowest transitions. The index is at 633 nm, from ε∞ in a finite field, with that spectrum's dispersion.", "check_against_measurements": {"summary": "Against measurements on dense films and bulk glasses of oxides and oxynitrides, this method's mean error, and its root-mean-square error in a change, were: density 1% low and 5% (45 cases); Young's modulus 18% low and 21% (29 cases); index 1% high and 3% (34 cases); dielectric constant κ 3% low and 37% (76 cases); Tauc gap 13% low and 23% (31 cases, and 1 with no value). Over amorphous materials of all sorts, they were 1% high and 2% for 50 bond lengths, and 1% high and 13% for 53 coordination numbers. No formation energy or thermal conductivity was compared.", "properties": {"density": {"bar": "met", "least_change_taken_as_resolved": "12%"}, "Young's modulus": {"bar": "missed, with an error in a change of 21% (23% among films), against a bar of 11% and 64% for predicting no change", "least_change_taken_as_resolved": "26%"}, "refractive index": {"bar": "missed, with an error in a change of 4.1% among films, against a bar of 3.5% and 19% for predicting no change", "least_change_taken_as_resolved": "7%"}, "dielectric constant κ": {"bar": "missed, with an error in a change of 37% (45% among films), against a bar of 15% and 90% for predicting no change", "least_change_taken_as_resolved": "57%"}, "Tauc gap": {"bar": "missed, with an error in a change of 23%, against a bar of 9% and 39% for predicting no change", "least_change_taken_as_resolved": "26%"}, "mean bond length": {"bar": "missed, with an error in a change of 2.7% among films, against a bar of 2% and 22% for predicting no change", "least_change_taken_as_resolved": "4%"}, "mean coordination number": {"bar": "missed, with an error in a change of 13% (15% among films), against a bar of 10% and 69% for predicting no change", "least_change_taken_as_resolved": "17%"}}}, "density_g_per_cm3": {"mean": 7.893, "standard_error": 0.067, "cells": 6}, "youngs_modulus_gpa": {"mean": 153.24, "standard_error": 6.582, "cells": 5}, "refractive_index": {"mean": 2.189, "standard_error": 0.013, "cells": 4}, "static_dielectric_constant": {"mean": 18.429, "standard_error": 0.233, "cells": 4}, "tauc_gap_ev": {"mean": 3.96, "standard_error": 0.036, "cells": 4}, "mean_coordination": {"mean": 5.685, "standard_error": 0.03, "cells": 6}, "mean_bond_length_angstrom": {"mean": 2.065, "standard_error": 0.002, "cells": 6}, "formation_energy_ev_per_atom": {"mean": -2.981, "standard_error": 0.007, "cells": 6}, "reuss_lower_bound_on_youngs_modulus_gpa": 144.873, "neighbours": {"Hf": {"N": {"number": 1.758, "median_distance_angstrom": 2.14}, "O": {"number": 4.322, "median_distance_angstrom": 2.117}}, "N": {"Hf": {"number": 2.472, "median_distance_angstrom": 2.14}, "Si": {"number": 0.67, "median_distance_angstrom": 1.697}, "Zr": {"number": 0.509, "median_distance_angstrom": 2.145}}, "O": {"Hf": {"number": 2.26, "median_distance_angstrom": 2.117}, "Si": {"number": 0.372, "median_distance_angstrom": 1.651}, "Zr": {"number": 0.439, "median_distance_angstrom": 2.162}}, "Si": {"N": {"number": 1.614, "median_distance_angstrom": 1.697}, "O": {"number": 2.409, "median_distance_angstrom": 1.651}}, "Zr": {"N": {"number": 1.862, "median_distance_angstrom": 2.145}, "O": {"number": 4.31, "median_distance_angstrom": 2.162}}}, "spectrum": {"note": "Near and below the gap it includes the defect states that so fast a quench leaves.", "photon_energy_ev": [3.0, 3.5, 4.0, 4.5, 5.0, 5.5, 6.0, 6.5, 7.0], "epsilon_2": [0.0, 0.0, 0.043, 0.408, 1.214, 2.269, 3.083, 3.798, 4.609]}, "notes_on_the_results": {"remarks": ["Cell 3 gave no elastic constants. They came out unstable, which this method's noise can cause.", "HSE06's highest filled and lowest empty levels at Γ, which may be a defect's, lie 3.92, 3.73, 4.11, 4.20 eV apart in the cells. It puts the six levels on each side of the gap 0.90 eV further apart, on average, than r²SCAN does.", "Tauc's line is fitted to the cells' mean r²SCAN spectrum of independent electrons, raised by that much, where α is 30,000 to 200,000 cm⁻¹. α first reaches 10,000 cm⁻¹ at 4.20 eV and 100,000 cm⁻¹ at 4.95 eV.", "The cells' own indices are 2.207, 2.159, 2.176, 2.213, and those cells' mean density is 7.878 g/cm³."]}, "run_times": ["melt and quench on the learned potential PET-MAD-S 1.6 (with VASP's single points, to correct its pressure), 6 runs (97 to 105 atoms): 3,689 to 7,613 s each on 4 vCPUs (AMD EPYC, Intel Xeon).", "r²SCAN+rVV10 relaxation in VASP, 6 runs (97 to 105 atoms): 313 to 860 s each on 16 vCPUs (AMD EPYC, Intel Xeon).", "r²SCAN response to a field in VASP, 4 runs (97 to 105 atoms): 1,372 to 1,665 s each on 16 vCPUs (AMD EPYC, Intel Xeon).", "r²SCAN+rVV10 force constants in VASP, 4 runs (97 to 105 atoms): 691 to 944 s each on 16 vCPUs (AMD EPYC, Intel Xeon).", "r²SCAN+rVV10 elastic constants in VASP, 5 runs (102 to 105 atoms): 721 to 1,225 s each on 16 vCPUs (AMD EPYC, Intel Xeon).", "HSE06 levels in VASP, 4 runs (97 to 105 atoms): 188 to 301 s each on 16 vCPUs (AMD EPYC, Intel Xeon).", "r²SCAN optical spectrum in VASP, 4 runs (97 to 105 atoms): 823 to 898 s each on 16 vCPUs (AMD EPYC).", "r²SCAN+rVV10 elastic constants in VASP, with no result: 1,111 s on 16 vCPUs (AMD EPYC)."]}